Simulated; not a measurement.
{"formula": "PbMgFe2O6", "space_group": "R3", "property": "magnetic ground state among collinear orders", "method": {"name": "r²SCAN+U (U = 2.5 eV on Fe)", "program": "dft", "known_error": "On oxides and halides with a U in our tests, it told rightly whether a magnet has a net moment or is an antiferromagnet in 158 of 184, missed measured ordered moments by 0.3 μB on average, and gave an order to 10 of 11 that really have none. Its competing phases and elements may have used any of our builds. Put on one zero, their energies agreed within 0.13 meV per atom in nine of ten, but about one magnetic run in fifty ended in another state."}, "notes": ["The moments are spins alone, and a site's is that within a sphere whose radius is about 0.4 of its atom's shortest bond.", "A label such as Fe1 counts that element's sites, in the structure's order.", "The values with spin–orbit coupling rest on a further run, with no atom moved and the spins started along c. All the others leave it out.", "In our tests on oxides, the gap in r²SCAN with a U missed measured ones by 0.5 eV on average, and was about as often too wide as too narrow."], "caution": "Some of these results are doubtful; see the notes after them.", "values": {"magnetic_order": "ferrimagnetic", "kind_of_order_is_decided_in_this_method": true, "net_moment_μB_per_formula_unit": 0.0, "site_moments_μB": {"Fe1": 3.9, "Fe2": -3.94, "O1": 0.04, "O2": -0.04}, "with_spin_orbit": {"sizes_of_spin_moments_μB": {"Fe": 3.92}}, "without_it_on_the_same_k_points": {"sizes_of_spin_moments_μB": {"Fe": 3.92}}, "list_of_orders": [{"order": "the ground state's order (spins opposed in all of the Fe1–Fe2 pairs at 3.77 Å and all at 3.89 Å)", "energy_meV_per_magnetic_atom": -157}, {"order": "spins opposed in 2/3 of the Fe1–Fe2 pairs at 3.77 Å and 2/3 at 3.89 Å", "energy_meV_per_magnetic_atom": -108}, {"order": "spins opposed in all of the Fe1–Fe2 pairs at 3.77 Å and none at 3.89 Å", "energy_meV_per_magnetic_atom": -91}, {"order": "spins opposed in 2/3 of the Fe1–Fe2 pairs at 3.77 Å and 1/3 at 3.89 Å", "energy_meV_per_magnetic_atom": -86}, {"order": "parallel spins", "energy_meV_per_magnetic_atom": 0}]}, "structure": {"cell": {"a": 5.244, "c": 13.992}, "sites": [["Pb", "3a", 0, 0, 0], ["Mg", "3a", 0, 0, 0.4943], ["Fe", "3a", 0, 0, 0.2802], ["Fe", "3a", 0, 0, 0.7882], ["O", "9b", 0.019, 0.6455, 0.552], ["O", "9b", 0.0236, 0.3891, 0.0544]], "relaxed_in": "r²SCAN+U (U = 2.5 eV on Fe)", "starting_structure": "a calculated one from the Alexandria database"}, "ground_state": {"method": "r²SCAN+U", "program": "dft", "energy_above_hull_meV_per_atom": 35}, "notes_on_the_results": {"notes": ["By their coarse meshes of k-points, the list's energies can be several meV off.", "Its opposed Fe moments are equal, as in an antiferromagnet, and it counts as ferrimagnetic only because no symmetry relates their sites. Spins are opposed in all of the Fe1–Fe2 pairs at 3.76 Å and in all at 3.89 Å. The pairs that O bridges at over 140° are Fe–O–Fe at 3.89 Å (140°), all opposed.", "This is the lowest state found from nine collinear starts. The list's distances and energies, per Fe, are from rougher runs with fewer k-points, on the structure relaxed from parallel spins. With the two compared states relaxed and with the full k-points, this state lies 165 meV per Fe below parallel spins. The list leaves out further states, from −80 up."]}}